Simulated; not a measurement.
{"formula": "FeTaO4", "space_group": "P2/c", "property": "electric field gradients and quadrupole couplings", "method": {"name": "r²SCAN+U (U = 2.5 eV on Fe)", "program": "dft", "known_error": "In our tests on 74 crystals, none a known magnet or with a U, 83 quadrupole couplings lay typically 10% from the measured ones, but small ones can be far off, and in four salts with nearly degenerate d orbitals Fe's Mössbauer splittings were mostly 1.6 to 3 times too large."}, "notes": ["The gradients are for atoms at rest. Vzz is the tensor's principal value of largest size. A coupling is the size of eQVzz/h, for the isotope's tabulated quadrupole moment Q (Stone, IAEA, INDC(NDS)-0833, 2021). A site's number counts its element's sites in the structure's order.", "Spin–orbit coupling is left out, which can move the gradients at and beside Ta. In our tests it moved some heavy elements' by next to nothing, and Bi's in Bi₂Se₃ by over half.", "The gradients are those of the magnetic state, whose order, uneven filling of the orbitals or slight distortion can give a site a gradient or an asymmetry that the structure's symmetry forbids. Where it makes a site's atoms differ, the largest is given. An NQR line leaves out the hyperfine field of that order, which would split it.", "The remaining notes are on the crystal's structure and ground state.", "In our tests on oxides, the gap in r²SCAN with a U missed measured ones by 0.5 eV on average, and was about as often too wide as too narrow.", "r²SCAN+U can choose the wrong magnetic order, or give one to a crystal that really has none."], "caution": "Some of these results are doubtful; see the notes after them.", "structure": {"cell": {"a": 4.654, "b": 5.629, "c": 5.013, "beta": 90.14}, "sites": [["Fe", "2e", 0, 0.165, 0.25], ["Ta", "2f", 0.5, 0.6782, 0.25], ["O", "4g", 0.2316, 0.1159, 0.9153], ["O", "4g", 0.2755, 0.3873, 0.4228]], "relaxed_in": "r²SCAN+U (U = 2.5 eV on Fe)", "starting_structure": "a calculated one from the Alexandria database"}, "values": {"sites": {"Fe": {"Vzz_1e21_V_per_m2": 1.6, "asymmetry": 0.19}, "Ta": {"Vzz_1e21_V_per_m2": 16.8, "asymmetry": 0.33, "isotope": "181Ta", "quadrupole_coupling_size_MHz": 1290, "highest_NQR_line_MHz": 273}, "O1": {"Vzz_1e21_V_per_m2": -3.31, "asymmetry": 0.28, "Vzz_axis": "at 86° to its shortest bond (to Ta)", "isotope": "17O", "quadrupole_coupling_size_MHz": 2.05, "highest_NQR_line_MHz": 0.605}, "O2": {"Vzz_1e21_V_per_m2": 4.13, "asymmetry": 0.99, "isotope": "17O", "quadrupole_coupling_size_MHz": 2.56, "highest_NQR_line_MHz": 0.678}}}, "ground_state": {"method": "r²SCAN+U", "program": "dft", "energy_above_hull_meV_per_atom": 0, "magnetic_order": "antiferromagnetic"}, "notes_on_the_results": {"notes": ["By Löwdin's projections, O1's p orbital along the axis of Vzz holds 1.73 electrons, and the two across it 1.67 each on average; O2's p orbital along the axis of Vzz holds 1.64 electrons, and the two across it 1.71 each on average. These counts move charge from anions to cations, so they compare only between sites with like neighbours, and to about 0.03 electron. In our tests an imbalance of under 0.2 electron followed the gradient poorly.", "Where the asymmetry is near 1, Vzz's sign and axis say little."]}, "run_times": {"this_property": ["r²SCAN+U single point with electric field gradients (24 atoms, 150 k-points, spin-polarised): 21 s on 16 vCPUs (AMD EPYC).", "r²SCAN+U single point (24 atoms, 150 k-points, spin-polarised): 22 s on 16 vCPUs (AMD EPYC).", "Together these used 11 vCPU-minutes."]}}